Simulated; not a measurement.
{"formula": "Cs2CoCl4", "space_group": "Pnma", "property": "electronic permittivity and Born charges", "method": {"name": "HSE06 perturbation theory, with the ions held, on the structure from r²SCAN+U+rVV10 (U = 2.3 eV on Co), in its magnetic order", "program": "dft", "known_error": "In our tests of HSE06 on 15 magnetic insulators, beside four in which it gave no value or didn't finish, the electronic permittivity was typically 6% from the measured one, and no crystal's mean error was much over 10%, except in two compounds of Eu, whose values were 20 and 51% too high."}, "notes": ["The indices and the reflectance, at normal incidence, hold well below the gap and above the vibrations, and the polarisability is by Clausius and Mossotti's relation. A single permittivity is a mean over directions, and the single index and the reflectance follow from the mean electronic permittivity. The principal indices are listed lowest first, and the birefringence is their spread.", "Tensors have x along a and y in the plane of a and b, and a Born tensor is that of the atom at its site's listed position, with a row for each direction of the field. An element's sites are numbered in the structure's order.", "The structure's stability wasn't tested in HSE06.", "The remaining notes are on the crystal's structure and ground state.", "In our tests on five chlorides and bromides, the gap in r²SCAN with a U was up to 1.5 eV too narrow.", "r²SCAN+U+rVV10 can choose the wrong magnetic order, or give one to a crystal that really has none."], "caution": "The crystal's structure or ground state is in some doubt; see the notes after the results.", "values": {"electronic_permittivity": 2.65, "refractive_index": 1.63, "principal_refractive_indices": [1.621, 1.627, 1.635], "birefringence": 0.014, "reflectance_below_the_gap": 0.057, "electronic_polarisability_Å3_per_formula_unit": 19.0, "electronic_permittivity_tensor": [[2.67, 0, 0], [0, 2.65, 0], [0, 0, 2.63]], "born_charges_e": [{"site": "Cs1", "mean": 1.34, "tensor": [[1.38, 0, 0.02], [0, 1.3, 0], [0.01, 0, 1.36]]}, {"site": "Cs2", "mean": 1.32, "tensor": [[1.39, 0, 0], [0, 1.3, 0], [0.01, 0, 1.26]]}, {"site": "Co", "mean": 1.7, "tensor": [[1.74, 0, 0.07], [0, 1.72, 0], [0.1, 0, 1.63]]}, {"site": "Cl1", "mean": -1.09, "tensor": [[-0.93, 0, -0.19], [0, -0.89, 0], [-0.2, 0, -1.47]]}, {"site": "Cl2", "mean": -1.09, "tensor": [[-1.54, 0, -0.03], [0, -0.83, 0], [-0.04, 0, -0.89]]}, {"site": "Cl3", "mean": -1.09, "tensor": [[-1.02, -0.14, 0.12], [-0.19, -1.3, 0.27], [0.09, 0.25, -0.94]]}]}, "measured": ["Measured: refractive index 1.575 (least principal value).", "Measured: refractive index 1.585 (powder, at 589 nm, middle principal value, grain immersion in white light).", "Measured: refractive index 1.579 (middle principal value)."], "structure": {"cell": {"a": 9.738, "b": 7.272, "c": 12.699}, "sites": [["Cs", "4c", 0.0234, 0.25, 0.17], ["Cs", "4c", 0.3603, 0.25, 0.8987], ["Co", "4c", 0.2635, 0.25, 0.5784], ["Cl", "4c", 0.1869, 0.25, 0.4098], ["Cl", "4c", 0.4949, 0.25, 0.6042], ["Cl", "8d", 0.172, -0.0035, 0.6535]], "relaxed_in": "r²SCAN+U+rVV10 (U = 2.3 eV on Co)", "starting_structure": "a calculated one from the Materials Project"}, "ground_state": {"method": "r²SCAN+U+rVV10", "program": "dft", "energy_above_hull_meV_per_atom": 0, "magnetic_order": "antiferromagnetic", "kind_of_order_is_decided_in_this_method": false}, "notes_on_the_results": {"notes": ["The remaining notes are on the crystal's structure and ground state.", "The magnetic order is undecided, since the lowest states are too close to rank with confidence.", "The gap depends on the order: in r²SCAN+U+rVV10 and on the same k-points, another state, with a net moment of 1.5 μB per formula unit, has a gap that is 0.06 eV narrower."]}, "run_times": {"this_property": ["HSE06 single point (28 atoms, 4 k-points, spin-polarised): 8.0 min on 16 vCPUs (AMD EPYC).", "HSE06 DFPT permittivity and Born charges with their ground state (28 atoms, 4 k-points, further k-points of its own for the field's response, spin-polarised): 9.6 min on 32 vCPUs (Intel Xeon).", "Together these used 7.2 vCPU-hours."]}}